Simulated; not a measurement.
{"film": "amorphous Hf₂Si₂O₅N₂", "guest": "Ti", "charge": "+3", "method": "Plane-wave PAW DFT in our DFT code, at Γ, in fixed periodic cells with one added atom of the guest. Many starts were proposed by a learned potential, and r²SCAN found every structure here, with a cutoff of 330 eV, coarse grids and a held total spin. Energies are single points at those structures, with a free spin and the program's search for lower electronic states, in r²SCAN, r²SCAN+rVV10 and PBEsol at 570 eV, and in HSE06 and DD-PBE0 at 510 eV. (The cutoffs are smooth, and the program's warnings quote their upper ends, 10% higher.) Another method may prefer another site, spin or path than r²SCAN's. DD-PBE0 is PBE0 with 1/ε∞ of exact exchange, here 0.27. A full shell with a wide gap was tested for a magnetic state only in r²SCAN. There is no spin–orbit coupling, and no thermal or zero-point term. A cell's highest filled and lowest empty Kohn–Sham levels are given where they lie at the guest, shifted for its images, which can put them outside the gap.", "cells": "The film is modelled by 6 periodic cells, with no surface, which were chosen from 12 for a low energy, a wide gap and few dangling bonds. First the learned potential PET-MAD-S 1.6 quenched them from the melt at a median rate of about 70 K/ps, with springs to keep hot anions from pairing. r²SCAN, in an earlier build of our DFT code, then aged each by keeping whichever of over 100 local disturbances lowered it, and r²SCAN+rVV10 relaxed it to zero stress. This record uses 2 of them.", "check_against_measurements": "This film and charge haven't been checked. In the method's main check, which it missed, singly charged ions' barriers in SiO₂ and As₂Se₃ were about a quarter too low. Six looser comparisons were from 56% too low to 31% too high, and four disputed or doubtful measurements were missed by factors of 2 to 9.", "known_errors": "Cells' barriers scatter by a median 21% of their mean. A missed chain leaves a barrier too high, and a missed site too low. Searched twice as hard from another seed, 11 barriers under 2.8 eV moved by a mean of 7% (37% at worst). Higher ones are usually too high: 11 moved by a mean of 12% (39% at worst), mostly downwards. The RPA, at r²SCAN's structures, differed from 113 full shells' barriers by a mean of 4%, and VASP's r²SCAN from 14 barriers by 1%. In cells four times as large, 9 barriers at charge +1 moved by a mean of 1.4%, and 3 other saddles weren't found again. Real films have rarer and deeper traps, and other defects, than a few small cells do.", "film_alone": {"atoms_in_a_cell": {"Hf": 20, "N": 20, "O": 50, "Si": 20}, "density_g_per_cm3": 6.31, "r²SCAN_permittivity_at_Γ_as_a_median_of_three_cells": {"static": 11.9, "optical": 3.76}, "gap_at_Γ_eV": {"r²SCAN": 3.48, "r²SCAN+rVV10": 3.44, "PBEsol": 3.03, "HSE06": 4.38, "DD-PBE0": 5.3}}, "definitions": "A cell's barrier is the highest top on the lowest chain of hops found that takes the guest from its lowest site to a site at least 10 Å away, and counts from the lowest site. The search, in r²SCAN, pulled the guest from the low sites in many directions, ran elastic bands between some of them, converged the saddles that mattered, and relaxed to both sides of each. The other methods were run only at the first site and r²SCAN's one or two highest tops, so they can miss their own highest. It's that atom's own barrier, with no field and no other defect. The charge is the whole cell's, and the barrier has no correction for its images. The film's strain energy is that of its atoms as they stand, with the guest taken away, over the untouched film. Its lasting change compares the last site with the first, each emptied and relaxed. Two of the film's atoms count as bonded up to 0.33 Å over their covalent radii's sum, unless both are Si, Ge, B or P and they share two or more N, O or C neighbours. A bond is listed as broken or made only if their distance also changes by over 0.5 Å, and a metal's contacts with metals, Si or Ge aren't listed.", "this_charge's_mean_energy_over_the_stablest_at_mid-gap_eV": {"r²SCAN": 0.0, "HSE06": 0.0}, "mean_barrier_eV": {"r²SCAN": 3.39, "r²SCAN+rVV10": 3.39, "PBEsol": 3.02, "HSE06": 3.45, "DD-PBE0": 3.48}, "methods_spread_percent_of_r²SCAN's": 14, "methods_agree_on_the_cells'_order": true, "rates": {"about": "log₁₀ of the rate a second of such a move, from each method's mean barrier, with an assumed prefactor of 10¹³ a second, no field, and the film and the charge unchanged. An error of 0.2 eV is 1.5 powers of ten at 400 °C.", "100 °C": {"r²SCAN": -32.8, "r²SCAN+rVV10": -32.8, "PBEsol": -27.8, "HSE06": -33.6, "DD-PBE0": -34.0, "r²SCAN's_slowest_and_fastest_cells": [-37.6, -27.8]}, "400 °C": {"r²SCAN": -12.4, "r²SCAN+rVV10": -12.4, "PBEsol": -9.6, "HSE06": -12.8, "DD-PBE0": -13.1, "r²SCAN's_slowest_and_fastest_cells": [-15.1, -9.6]}}, "by_cell": {"cell 1": {"search": "10 paths that a learned potential proposed, 387 pulls and 23 bands met 188 sites and 51 converged saddles, in 15,366 force calls, of which the last 4,943 gained little or nothing.", "barrier_eV": {"r²SCAN": 3.02, "r²SCAN+rVV10": 3.05, "PBEsol": 2.56, "HSE06": 2.95, "DD-PBE0": 2.97}, "r²SCAN": {"lowest_site": {"film's_bonds_changed": {"broken": {"Hf–O": 2, "Hf–N": 2}, "made": {"Hf–O": 3, "Hf–N": 1}}, "neighbours_Å": "N 1.98, O 2.00, O 2.00, N 2.19, O 2.78", "guest's_Bader_charge_e": 1.96, "cell's_moment_μB": 1.0, "guest's_Hirshfeld_moment_μB": 0.85, "highest_filled_level": {"over_the_film's_valence_edge_eV": 0.81, "share_on_the_guest": 0.76}, "lowest_empty_level": {"over_the_film's_valence_edge_eV": 2.13, "share_on_the_guest": 0.74}, "film's_strain_energy_eV": 4.44, "atoms_within_3.6_Å_of_the_guest_xyz": "N 0.60 1.89 -0.09; O 0.91 -1.52 0.93; O -1.66 0.00 1.13; N -1.27 0.12 -1.77; O -0.18 -2.32 -1.52; O 1.36 0.86 2.38; O 2.00 -1.05 -2.04; Si -1.59 -1.58 -2.06; Hf 2.58 1.57 0.85; Si -0.22 3.06 0.82; Hf -3.26 0.20 -0.39; Hf 0.69 -3.25 0.07; Si -0.84 1.41 -2.89; O 2.93 1.10 -1.11; O -1.27 2.41 1.93; Si -2.26 1.09 2.22; O 0.88 1.20 -3.08; N -2.79 -1.97 -0.92"}, "highest_top": {"distance_from_the_lowest_site_Å": 10.0, "film's_bonds_changed_since_then": {"broken": {"Hf–O": 3, "Hf–N": 1, "Si–N": 1}, "made": {"Hf–O": 3, "Hf–N": 2, "Si–O": 2}}, "neighbours_Å": "O 1.97, N 1.98, N 2.02, O 2.12, N 2.29, O 2.53", "guest's_Bader_charge_e": 1.91, "cell's_moment_μB": 1.0, "guest's_Hirshfeld_moment_μB": 0.7, "highest_filled_level": {"over_the_film's_valence_edge_eV": 0.57, "share_on_the_guest": 0.62}, "lowest_empty_level": {"over_the_film's_valence_edge_eV": 1.96, "share_on_the_guest": 0.74}, "film's_strain_energy_eV": 6.2, "atoms_within_3.6_Å_of_the_guest_xyz": "O 0.09 -1.78 0.83; N -0.40 1.94 0.01; N -0.73 -0.67 -1.75; O 1.57 0.72 -1.23; N 0.16 0.52 2.22; O -2.52 -0.24 0.07; Si 0.75 2.23 -1.14; Si 0.18 -1.16 2.39; Si -0.34 2.07 1.69; Hf 0.43 -2.40 -1.42; Si -2.30 -0.02 -1.72; O 1.60 -1.44 -2.72; O 3.21 -0.70 1.24; Hf 0.65 0.28 -3.46; N 0.20 2.24 -2.73; O -2.73 1.61 -1.58; O 2.11 -2.83 -0.40"}, "hops": [{"top_eV": 1.31, "neighbours_at_the_top_Å": "O 1.95, N 1.99, O 2.00, N 2.13", "next_site_eV": 0.13, "neighbours_there_Å": "O 1.95, O 2.02, N 2.07, N 2.12, O 2.66", "guest_moves_Å": 0.1, "film's_largest_move_Å": 1.9, "lesser_sites_passed": 1}, {"top_eV": 2.56, "neighbours_at_the_top_Å": "O 1.97, O 1.98, O 2.04, O 2.34, N 2.39, O 2.80", "next_site_eV": 0.76, "neighbours_there_Å": "O 1.99, O 2.01, O 2.08, O 2.24, O 2.28, N 2.38, N 2.72", "guest_moves_Å": 5.3, "film's_largest_move_Å": 1.5, "lesser_sites_passed": 4}, {"top_eV": 2.41, "neighbours_at_the_top_Å": "O 1.84, O 1.99, N 2.00, O 2.19, O 2.59, N 2.74", "next_site_eV": 0.73, "neighbours_there_Å": "O 1.96, N 1.99, O 2.01, O 2.07, O 2.31, O 2.62", "guest_moves_Å": 3.5, "film's_largest_move_Å": 2.0, "lesser_sites_passed": 3}, {"top_eV": 2.1, "neighbours_at_the_top_Å": "O 1.82, O 1.97, O 1.99, O 2.06, O 2.09", "next_site_eV": 0.29, "neighbours_there_Å": "O 1.96, O 1.97, O 1.99, O 1.99, N 2.13, O 2.59", "guest_moves_Å": 3.2, "film's_largest_move_Å": 1.6, "lesser_sites_passed": 2}, {"top_eV": 1.6, "neighbours_at_the_top_Å": "O 1.95, O 1.97, O 1.99, O 2.18, N 2.19, O 2.40", "next_site_eV": 0.46, "neighbours_there_Å": "O 1.93, O 1.96, O 1.99, O 2.02, N 2.14, O 2.60", "guest_moves_Å": 0.1, "film's_largest_move_Å": 1.8}, {"top_eV": 3.02, "neighbours_at_the_top_Å": "O 1.97, N 1.98, N 2.02, O 2.12, N 2.29, O 2.53", "next_site_eV": 2.12, "neighbours_there_Å": "O 1.85, N 1.94, O 1.99, N 2.02, O 2.82, N 2.83", "guest_moves_Å": 2.6, "film's_largest_move_Å": 1.9, "lesser_sites_passed": 3}], "film's_bonds_changed_at_the_end": {"broken": {"Hf–O": 3, "Hf–N": 1, "Si–N": 1, "Si–O": 1}, "made": {"Hf–O": 3, "Hf–N": 2, "Si–O": 2}}, "lasting_change_in_the_film_eV": 0.4}}, "cell 2": {"search": "6 paths that a learned potential proposed, 259 pulls and 17 bands met 147 sites and 26 converged saddles, in 12,438 force calls, of which the last 5,056 gained little or nothing.", "barrier_eV": {"r²SCAN": 3.75, "r²SCAN+rVV10": 3.72, "PBEsol": 3.49, "HSE06": 3.95, "DD-PBE0": 3.99}, "r²SCAN": {"lowest_site": {"film's_bonds_changed": {"broken": {"Hf–O": 5}, "made": {"Hf–O": 4}}, "neighbours_Å": "O 1.80, O 1.97, O 2.02, O 2.12, O 2.18", "guest's_Bader_charge_e": 1.95, "cell's_moment_μB": 1.0, "guest's_Hirshfeld_moment_μB": 0.88, "highest_filled_level": {"over_the_film's_valence_edge_eV": 0.87, "share_on_the_guest": 0.82}, "film's_strain_energy_eV": 4.75, "atoms_within_3.6_Å_of_the_guest_xyz": "O 1.24 -1.23 -0.44; O 0.59 1.64 -0.92; O 0.47 1.15 1.60; O -1.32 0.24 -1.65; O -1.70 0.08 1.37; Si -0.63 1.74 -1.96; Si -0.80 0.81 2.56; O 2.93 1.33 -0.10; Hf 1.61 2.77 0.81; Si -1.80 -1.03 -2.65; Si -3.22 -0.43 0.91; O -2.87 -1.91 0.37; Hf 1.86 -2.77 0.95; Hf 3.29 -0.50 -1.26"}, "highest_top": {"distance_from_the_lowest_site_Å": 6.2, "film's_bonds_changed_since_then": {"broken": {"Hf–O": 6, "Hf–N": 1}, "made": {"Hf–N": 1, "Hf–O": 5}}, "neighbours_Å": "O 1.87, O 1.98, N 2.19, O 2.33, O 2.49, O 2.59, N 2.79", "guest's_Bader_charge_e": 1.95, "cell's_moment_μB": 1.0, "guest's_Hirshfeld_moment_μB": 0.83, "highest_filled_level": {"over_the_film's_valence_edge_eV": -0.38, "share_on_the_guest": 0.69}, "lowest_empty_level": {"over_the_film's_valence_edge_eV": 1.24, "share_on_the_guest": 0.76}, "film's_strain_energy_eV": 5.0, "atoms_within_3.6_Å_of_the_guest_xyz": "O 0.06 -0.05 1.87; O -0.46 -0.63 -1.82; N 1.04 1.39 -1.34; O 2.02 -1.08 0.45; O -2.21 -1.07 0.39; Si -0.41 1.05 -2.25; O -1.59 1.57 -1.31; Si 1.24 2.38 0.15; N -0.17 2.55 1.11; O 2.31 1.52 1.02; Hf -1.28 -2.64 -0.55; Hf 2.16 -0.35 2.46; Hf -0.59 1.77 2.96; O -0.81 -2.94 1.72; Hf -0.95 -1.46 3.06"}, "hops": [{"top_eV": 3.41, "neighbours_at_the_top_Å": "O 1.93, O 1.94, O 1.95, O 2.02, N 2.19", "next_site_eV": 0.96, "neighbours_there_Å": "O 1.95, O 1.96, O 1.98, O 2.03, O 2.15, O 2.30", "guest_moves_Å": 5.4, "film's_largest_move_Å": 3.1, "lesser_sites_passed": 4}, {"top_eV": 3.36, "neighbours_at_the_top_Å": "O 1.92, O 1.98, O 2.04, N 2.13, O 2.17, N 2.80", "next_site_eV": 1.8, "neighbours_there_Å": "O 1.87, O 2.03, O 2.03, N 2.20, N 2.32, N 2.51", "guest_moves_Å": 3.7, "film's_largest_move_Å": 2.3, "lesser_sites_passed": 4}, {"top_eV": 3.75, "neighbours_at_the_top_Å": "O 1.87, O 1.98, N 2.19, O 2.33, O 2.49, O 2.59, N 2.79", "next_site_eV": 0.89, "neighbours_there_Å": "O 1.97, O 2.00, O 2.01, O 2.10, O 2.21, N 2.26, O 2.85", "guest_moves_Å": 3.2, "film's_largest_move_Å": 0.8}, {"top_eV": 2.51, "neighbours_at_the_top_Å": "O 1.79, O 1.97, N 2.08, O 2.17, N 2.60", "next_site_eV": 1.02, "neighbours_there_Å": "O 1.84, N 1.98, O 2.09, N 2.18, O 2.19", "guest_moves_Å": 2.4, "film's_largest_move_Å": 1.7, "lesser_sites_passed": 1}, {"top_eV": 2.22, "neighbours_at_the_top_Å": "O 1.93, O 1.93, O 1.99, O 2.00, N 2.22, O 2.53", "next_site_eV": 1.08, "neighbours_there_Å": "O 1.81, O 1.89, O 1.94, O 2.03, N 2.49", "guest_moves_Å": 3.3, "film's_largest_move_Å": 2.0, "lesser_sites_passed": 2}, {"top_eV": 3.53, "neighbours_at_the_top_Å": "O 1.78, O 1.87, O 1.91, O 1.97, O 2.73, O 2.83", "next_site_eV": 1.98, "neighbours_there_Å": "O 1.78, O 1.95, O 2.00, O 2.16, O 2.20, O 2.43, Hf 2.74", "guest_moves_Å": 4.7, "film's_largest_move_Å": 3.8, "lesser_sites_passed": 4}], "film's_bonds_changed_at_the_end": {"broken": {"Hf–O": 10}, "made": {"Hf–O": 6}}, "lasting_change_in_the_film_eV": 0.49}}}, "run_times": ["further relaxations at one charge, in r²SCAN at the searches' cutoff, in our DFT code, 2 runs (111 atoms): 156 to 187 s each on one H100.", "a stretch of the search for hops, in r²SCAN at the searches' cutoff, in our DFT code, 5 runs (111 atoms): 1,138 to 2,386 s each on one H100.", "searches for saddles and their ends with a learned potential, and not DFT, 4 runs (111 atoms): 203 to 559 s each on one shared H100.", "saddles from proposed paths, in r²SCAN at the searches' cutoff, in our DFT code, 2 runs (111 atoms): 333 to 588 s each on one H100.", "bands that could complete a lower chain, in r²SCAN at the searches' cutoff, in our DFT code, 3 runs (111 atoms): 67 to 80 s each on one H100.", "single points in r²SCAN, with the search for lower states, in our DFT code, 8 runs (110 to 111 atoms): 237 to 1,300 s each on 8 vCPUs (AMD EPYC 9755).", "single points in r²SCAN, then r²SCAN+rVV10, then PBEsol, with the search for lower states, in our DFT code, 4 runs (111 atoms): 301 to 543 s each on 8 vCPUs (AMD EPYC 9755).", "single points in HSE06, then DD-PBE0, with the search for lower states, in our DFT code, 4 runs (111 atoms): 29 to 41 s each on one H100.", "relaxations of the film with the guest taken out, in r²SCAN at the searches' cutoff, in our DFT code, 2 runs (110 atoms): 696 to 1,108 s each on 4 vCPUs (AMD EPYC 9755)."]}